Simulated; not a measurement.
{"title": "A matched pair for the selective deposition of Si₃N₄: Si₂Cl₆, with no inhibitor, on TiN(100) and on Si₃N₄", "precursor": "Si₂Cl₆ [hexachlorodisilane]", "series": ["Selective deposition: each precursor, with no inhibitor, on two surfaces. The first is bare TiN(100), and the second is amorphous Si₃N₄ with 4.3 NH₂ and 4.3 NH per nm²"], "method": "Plane-wave PAW DFT, on periodic slabs. Learned potentials quenched any glass and proposed the poses and paths, and r²SCAN+rVV10 refined the lowest, so it gives the structures, bond lengths and charges. The other functionals' energies are single points on those structures, with hybrids only where the slab has a gap. A lower pose or path may exist, and only a few sorts of first reaction were searched.", "known_errors": "Such calculations failed our test of whether they predict a measured selectivity. A kinetic rule, which we fixed beforehand, turned their energies into a call of growth on one surface, on the other, or with no selectivity. It was right for 22 of 50 published cases (44%), where always saying “no selectivity” is right for 25. Of the 25 selective cases it got 6 and had 3 backwards, and it called 9 of the other 25 selective. Where all the functionals agreed it was right for 19 of 38. On 24 further cases it got 11, as does that same guess. This tests the slabs, the energies and that rule together, and says nothing of any one energy's accuracy. The simpler comparisons of rates that are given here weren't tested themselves, and neither they nor the methods' agreement should be read as a forecast of whether or where a film grows. Each surface is one small, ideal patch, which is taken to stay as it is. A rate is that of the most reactive site that was found, however scarce, so a face with few such sites can seem as reactive as one with many. Steps, grain boundaries, dirt, later reactions, the precursor's decomposition in the gas and the growth of nuclei are left out, so a ratio of first steps' rates isn't a film's selectivity. This method's transition states missed our check against measurements: r²SCAN+rVV10 put 18 of 19, mostly of small molecules on silicon and metals, lower against the gas than experiments do, and was off by 0.38 eV on average (76% of their mean size, or 3.7 decades in a rate at 250 °C), and rev-vdW-DF2 by 0.30 eV (59%). A second check judged r²SCAN+rVV10's mean errors by pass marks that we fixed beforehand. Its measurements are mostly of small molecules, and its desorptions mostly of weakly bound ones, near 200 K. The 55 free-energy barriers to desorption from metals were 22% off, mostly too high, which passes, but is no better than guessing one value for all (rev-vdW-DF2 was 30% off, mostly too low, and misses). Without Au and Ag r²SCAN+rVV10's error is 32%, which would miss. The 31 on bare oxides and graphite were 18% off, which passes (rev-vdW-DF2 was 29% off, and misses). The 20 prefactors of desorption were 1.5 decades off, mostly too high, which only just passes, but is no better than guessing one value for all. The 16 free-energy barriers to a first reaction on metals were 26% off, mostly too low, which misses (rev-vdW-DF2 was 26% off, mostly too low, and misses). The 14 free-energy barriers to a layer's decomposition on metals were 51% off, mostly too high, which misses, and is no better than guessing one value for all (rev-vdW-DF2 was 50% off, and misses). The worst was four times too high, in a perfect layer that left its fragments no free site, and 3 more layers gave no value. The 10 chances that a precursor reacts at a collision were 4.2 decades off, too high in 8, which misses, and is no better than guessing one value for all (rev-vdW-DF2 was 4.0 decades off, too high in 8, and misses). About half of those references are our estimates from the dose that saturates a face, whereas the calculation is for its best site. The 12 chances that H₂ or CH₄ reacts at a collision with a metal were 1.6 decades off, too high in 12, which passes (rev-vdW-DF2 was 1.0 decades off, too high in 10, and passes). The 43 full layers' densities were 27% off, which misses. On metals the outcome was right for 42 of 43 molecules that react on heating, and 18 of 27 that leave whole, which misses. Another 5 of its slowest cases hadn't ended. No rate was checked for a precursor of Mo, Ru or Hf, on a native oxide, or for any precursor on a layer. The Si₃N₄ slab isn't in its lowest form. The values here count from the slab as it was prepared, unless they say otherwise.", "definitions": "Energies are electronic ones, in eV, with no zero-point term. A binding energy, a top and a reaction energy count from the surface and the molecule apart, and are negative where they lie lower. A reaction's top is its highest saddle, or what stands in for one, and its products may lie higher still. Its barrier is that top above the whole molecule's bound state, as it's given. No barrier was searched between that state and the gas or a path's start, so the desorption barrier is taken as the binding's size. A reaction's values are those of the site where its path was followed, and its product may lie lower at another. A table of the fastest reaction's rates takes each method's own fastest at each temperature. A star marks what is bound to the surface, and ·H a molecule or ligand that has taken up a hydrogen.", "rates": {"about": "Rates are by transition-state theory, from each named method's energies on r²SCAN+rVV10's structures, with a value for each temperature. The spread is the range of the methods' logarithms. rev-vdW-DF2 and optB88-vdW are close kin, so their agreement shows little. Gases are ideal, with their translation, rigid rotation, symmetry number and spin. Calculated vibrations are r²SCAN+rVV10's harmonic ones, of the whole molecule and of the surface's light atoms that it engages. A small imaginary one counts as real, and any under 50 cm⁻¹ is raised to that. Estimated vibrations come from a rule of ours, which turns a gas's rigid motions into soft vibrations and is fitted to calculated ones, so their prefactors are only typical ones. On 919 calculated states, most of them outside that fit, it misses the free energy's thermal part by 12% on average (about 13-fold in a rate at 280 °C), and by far more with bulky ligands, so it's shifted to match a like calculated state where there is one. Every site is taken to cover 0.2 nm², to match the calculated one, to ignore its neighbours and to trap each molecule that strikes it while it's empty. Desorption follows from that by detailed balance. “At once” marks a constant over kT/h, about 10¹³ s⁻¹, where this theory fails and no spread is given. A reaction's rate is how fast an unreacted site is converted for good, if that were its only reaction. A product can fall back until its by-product leaves, or until a further step uses it up, which is assumed to take a second. Only the time that a site spends unreacted is counted, so a rate can exceed that step's. The rate includes the wait for a molecule, so it can't exceed the collisions, and methods that all reach that limit may still differ on the barrier. Tunnelling, other conformers and a weakly bound molecule's free gliding are left out, so the spread isn't the whole error. These are single steps on an ideal face, and not rates of growth.", "celsius": [250, 400, 550], "pressures_Pa": {"precursor": 10}}, "surfaces": {"TiN(100)": {"is": "bare TiN(100)", "work_function_eV": {"r²SCAN+rVV10": 2.79}}, "Si₃N₄": {"is": "amorphous Si₃N₄ with 4.3 NH₂ and 4.3 NH per nm²", "note": "This is one patch of 1.2 nm² of one glass, whose sites differ from each other and from other patches'. Its top has tetrahedra that share an edge, which may be unusually reactive.", "slab's_band_edges_from_the_vacuum_eV": {"r²SCAN+rVV10": {"highest_filled": -4.53, "lowest_empty": -0.76}, "HSE06-D3(BJ)": {"highest_filled": -5.15, "lowest_empty": -0.75}}}}, "precursor_on_the_clean_surfaces": {"TiN(100)": {"cell": "1.16 nm², 104 atoms before the gas, 3×3 k-points and 510 eV", "doubts": ["Some of these results are doubtful; see the notes after them."], "whole_molecule": {"held_by": "1 bond between its Si and the face's N, 5 bonds between its Cl and the face's Ti and 1 bond between its Si and the face's Ti", "shortest_distances_Å": {"its Si to the face's N": 1.84, "its Cl to the face's Ti": 2.43, "its Si to the face's Ti": 2.7}, "its_most_stretched_bond": "Cl–Si, by 22%", "bader_charge_of_the_bound_molecule_e": -1.15, "binding_energy_eV": {"r²SCAN+rVV10": -3.07, "rev-vdW-DF2": -2.83, "optB88-vdW": -3.08, "spread": "0.25 eV (8%)"}, "vibrations": "calculated", "desorption": {"log10_prefactor_per_second_at_400_C": 17.4, "log10_rate_constant_per_second": {"r²SCAN+rVV10": [-11.0, -4.6, -0.6], "rev-vdW-DF2": [-8.8, -2.9, 0.8], "optB88-vdW": [-11.2, -4.8, -0.8], "spread": [2.4, 1.9, 1.6]}}}, "fastest_reaction_by_r²SCAN+rVV10_at_400_C": {"equation": "Si₂Cl₆ → SiCl₃* + SiCl₃*", "doubts": ["Some of these results are doubtful; see the notes after them."], "sort": "scission of its Si–SiCl₃ bond", "lengths_at_its_top_Å": {"Si–Si, parting": 3.73}, "bader_charge_of_the_gas's_atoms_at_its_end_e": -1.17, "barrier_eV": {"r²SCAN+rVV10": 0.58, "rev-vdW-DF2": 0.54, "optB88-vdW": 0.53, "spread": "0.05 eV (9%)"}, "top_eV": {"r²SCAN+rVV10": -2.48, "rev-vdW-DF2": -2.29, "optB88-vdW": -2.56, "spread": "0.27 eV (11%)"}, "reaction_energy_eV": {"r²SCAN+rVV10": -3.18, "rev-vdW-DF2": -2.89, "optB88-vdW": -3.15, "spread": "0.29 eV (9%)"}, "vibrations": "calculated", "log10_prefactor_per_second_at_400_C": 12.3, "notes_on_the_results": {"doubts": ["By r²SCAN+rVV10 at 400 °C its product mostly falls back, so its rate rests on the assumed further step, and would be higher if that is quicker.", "Its reaction energy is that of a lower form of the product, to which no way was calculated."]}}, "log10_rate_of_the_fastest_reaction_per_site_per_second": {"r²SCAN+rVV10": [0.8, 0.6, 0.4], "rev-vdW-DF2": [0.3, 0.2, 0.1], "optB88-vdW": [0.4, 0.2, 0.2], "spread": [0.5, 0.4, 0.3]}, "other_reactions": [{"equation": "Si₂Cl₆ → Si(SiCl₃)Cl₂* + Cl*", "doubts": ["Some of these results are doubtful; see the notes after them."], "r²SCAN+rVV10": {"top_eV": -2.94, "reaction_energy_eV": -2.94}, "notes_on_the_results": {"doubts": ["At 400 °C its product mostly falls back.", "Another proposed path, which might be lower, came to nothing in DFT.", "Its product is only a shoulder just past the saddle, and no settled form of it was found.", "Its top has no imaginary vibration among the atoms that were moved, so it's very flat, or needs more of the face to move."]}}], "notes_on_the_results": {"doubts": ["The bound molecule has a bond far longer than in the gas (Cl–Si, by 22%), so it's only loosely called whole."]}}, "Si₃N₄": {"cell": "1.16 nm², 105 atoms before the gas, 1×1 k-points and 510 eV", "doubts": ["Some of these results are doubtful; see the notes after them."], "whole_molecule": {"held_by": "1 bond between its Si and the face's N and 4 hydrogen bonds between its Cl and the face's H", "shortest_distances_Å": {"its Si to the face's N": 1.72, "its Cl to the face's H": 2.25}, "its_most_stretched_bond": "Si–Cl, by 13%", "bader_charge_of_the_bound_molecule_e": -0.1, "binding_energy_eV": {"r²SCAN+rVV10": -1.27, "rev-vdW-DF2": -1.15, "optB88-vdW": -1.36, "HSE06-D3(BJ)": -1.56, "ωB97M-V": -1.38, "spread": "0.41 eV (32%)"}, "vibrations": "calculated", "desorption": {"log10_prefactor_per_second_at_400_C": 19.0, "log10_rate_constant_per_second": {"r²SCAN+rVV10": [8.1, 10.6, 12.1], "rev-vdW-DF2": [9.2, 11.4, 12.8], "optB88-vdW": [7.2, 9.8, 11.5], "HSE06-D3(BJ)": [5.4, 8.4, 10.3], "ωB97M-V": [7.0, 9.7, 11.4], "spread": [3.8, 3.0, 2.5]}}}, "fastest_reaction_by_r²SCAN+rVV10_at_400_C": {"equation": "N–H* + Si₂Cl₆ → N–Si(SiCl₃)Cl₂* + HCl", "sort": "exchange of its Cl with the face's N–H", "lengths_at_its_top_Å": {"N–H, parting": 1.28, "Si–Cl, parting": 2.27, "Si–N, forming": 1.82}, "barrier_eV": {"r²SCAN+rVV10": 0.72, "rev-vdW-DF2": 0.7, "optB88-vdW": 0.74, "HSE06-D3(BJ)": 0.76, "ωB97M-V": 0.82, "spread": "0.12 eV (17%)"}, "top_eV": {"r²SCAN+rVV10": -0.54, "rev-vdW-DF2": -0.46, "optB88-vdW": -0.63, "HSE06-D3(BJ)": -0.79, "ωB97M-V": -0.56, "spread": "0.33 eV (61%)"}, "desorption_barrier_of_the_by_product_eV": {"r²SCAN+rVV10": 0.9, "rev-vdW-DF2": 0.81, "optB88-vdW": 0.85, "HSE06-D3(BJ)": 0.93, "ωB97M-V": 0.88, "spread": "0.12 eV (13%)"}, "vibrations": "calculated", "log10_prefactor_per_second_at_400_C": 12.6, "notes_on_the_results": {"doubts": ["At its path's end the HCl has given its proton to another atom, so its desorption energy includes its forming again."]}}, "log10_rate_of_the_fastest_reaction_per_site_per_second": {"r²SCAN+rVV10": [2.5, 1.4, 0.7], "rev-vdW-DF2": [1.7, 0.7, 0.2], "optB88-vdW": [3.2, 2.0, 1.3], "HSE06-D3(BJ)": [4.1, 3.2, 2.2], "ωB97M-V": [2.6, 1.5, 0.9], "spread": [2.4, 2.5, 2.0]}, "other_reactions": [{"equation": "N–H* + Si₂Cl₆ → N–SiCl₃* + SiHCl₃", "r²SCAN+rVV10": {"top_eV": -0.37}}], "notes_on_the_results": {"doubts": ["One of the face's protons moved to, or well towards, another atom under the bound molecule. The binding includes that, and no barrier to it was searched for."]}}}, "comparison": {"about": "These are calculated steps on ideal slabs, and no forecast of whether or where a film grows, even where the methods agree. A rule that we built on such steps called 22 of 50 published cases of selective deposition rightly (44%), where always saying “no selectivity” gets 25. What follows comes from the same states as the rates above. The precursor's uptake is how often an empty site gains it for at least a second. Where the bound molecule stays that long, every collision is assumed to count, less any that a calculated saddle before that state turns back. Otherwise it's the collisions times the chance of its likeliest reaction that leaves its central atom there. It has a range where a product can fall back or carry that atom off, or where the whole molecule, if it ignored its neighbours, would fill most sites but leaves within a second, as the further step that uses that state up takes a second or no time. Where r²SCAN+rVV10 has a by-product leave within that second, its calculated exit is the further step, and gives no range.", "log10_of_the_precursor's_uptake_on_TiN(100)_over_that_on_Si₃N₄": {"r²SCAN+rVV10": [1.7, 2.7, 3.4], "rev-vdW-DF2": [2.5, 3.4, 3.1], "optB88-vdW": [0.9, 2.1, 2.7], "spread": [1.6, 1.3, 0.7]}, "at_400_C": "By r²SCAN+rVV10, on TiN(100) the precursor binds by 3.1 eV and stays, and is assumed to be taken up at every collision, which is an upper limit, as any barrier on its way in is left out. On TiN(100) its bound state already has a bond far longer than in the gas, and so is partly reacted. On Si₃N₄ the precursor is taken up by reacting (N–H* + Si₂Cl₆ → N–Si(SiCl₃)Cl₂* + HCl), at about 10^1 s⁻¹. On Si₃N₄ part of that reaction's way has no calculated top, so the rate may be too high. Its calculated uptake is at least tenfold faster on TiN(100) by all 3 methods. It's over 1 s⁻¹ on both by all 3 methods."}, "run_times": {"about": "Measured hours of all the calculations that this pair draws on, most of which other records share. A card is a GPU.", "programs": ["dft", "dft", "PET-MAD-S 1.6.0", "simple-dftd3 1.7"], "r²SCAN+rVV10": {"core_hours": 375.25}, "rev-vdW-DF2": {"core_hours": 21.67}, "optB88-vdW": {"core_hours": 27.06}, "HSE06-D3(BJ)": {"core_hours": 0.07, "card_hours": 0.05}, "ωB97M-V": {"core_hours": 0.24, "card_hours": 0.08}, "searches, and other runs": {"core_hours": 149.32, "card_hours": 0.07}}}